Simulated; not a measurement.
{"formula": "CoGe", "space_group": "P6_3/mmc", "property": "electric field gradients and quadrupole couplings", "method": {"name": "r²SCAN", "program": "dft", "known_error": "In our tests on 74 crystals, 83 quadrupole couplings of various elements lay typically 10% from the measured ones, and within 25% four times in five, though small ones can be far off."}, "notes": ["The gradients are for atoms at rest. Vzz is the tensor's principal value of largest size. A coupling is the size of eQVzz/h, for the isotope's tabulated quadrupole moment Q (Stone, IAEA, INDC(NDS)-0833, 2021).", "The remaining notes are on the crystal's structure and ground state.", "r²SCAN puts the magnetic metals Cr, Fe and Co too low in energy beside many of their compounds, so one that has been made can seem unstable, most of all where that element is among its competing phases."], "caution": "Some of these results are doubtful; see the notes after them.", "values": {"sites": {"Co": {"Vzz_1e21_V_per_m2": -3.77, "asymmetry": 0.0, "Vzz_axis": "along c (towards a neighbouring Co)", "isotope": "59Co", "quadrupole_coupling_size_MHz": 38.3, "highest_NQR_line_MHz": 8.21}, "Ge": {"Vzz_1e21_V_per_m2": 3.66, "asymmetry": 0.0, "isotope": "73Ge", "quadrupole_coupling_size_MHz": 17.3, "highest_NQR_line_MHz": 2.89}}}, "structure": {"cell": {"a": 3.49, "c": 5.064}, "sites": [["Co", "2a", 0, 0, 0], ["Ge", "2c", "1/3", "2/3", 0.25]], "relaxed_in": "r²SCAN", "starting_structure": "a calculated one from the Alexandria database"}, "ground_state": {"method": "r²SCAN", "program": "dft", "energy_above_hull_meV_per_atom": 112, "magnetic_order": "none"}, "notes_on_the_results": {"notes": ["By Löwdin's projections, Co's d orbitals hold 8.01 electrons, and dxy + dx²−y² − (dxz + dyz)/2 − dz² is +0.15, with z along the axis of Vzz. These counts move charge from anions to cations, so they compare only between sites with like neighbours, and to about 0.03 electron. A positive imbalance makes Vzz more positive, but uneven p orbitals, which aren't counted, often outweigh it.", "At Ge, a coarser mesh of k-points may change the gradient by up to a quarter, or by 0.04 × 10²¹ V/m² where it is small.", "The remaining notes are on the crystal's structure and ground state.", "The crystal lies 112 meV per atom above another structure of this formula, one built by analogy with a form of NiGe, in space group Pnma.", "Another structure of this formula, one from the Materials Project in space group P2_13, lies 27 meV per atom below the crystal."]}, "run_times": {"this_property": ["r²SCAN single point with electric field gradients (4 atoms, 22,528 k-points): 14 s on 16 vCPUs (AMD EPYC).", "r²SCAN single point with electric field gradients (4 atoms, 8,464 k-points): 21 s on 4 vCPUs (Intel Xeon).", "r²SCAN single point (4 atoms, 4,693 k-points): 15 s on 4 vCPUs (AMD EPYC).", "Together these used 6.1 vCPU-minutes."]}}